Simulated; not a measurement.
{"formula": "Rb3PrNd2Te6", "space_group": "C2/m", "property": "relaxed structure and formation energy", "method": {"name": "r²SCAN+rVV10", "program": "our DFT code"}, "notes": ["A learned potential took the relaxation's first steps, and DFT finished it. No distortion of lower symmetry was looked for, except any that an order of spins or orbitals brings, so the crystal may be unstable against one.", "The values with spin–orbit coupling rest on a further run, with no atom moved. All the others leave it out. In our tests on six compounds, our DFT code and VASP differed by 0.01 eV per atom on average in the coupling's effect on the formation energy.", "The hull is built from a list of measured and predicted phases of these elements, in the same method. Most of those were relaxed by a learned potential and then loosely by DFT, which in a few left the potential's cell as it was.", "A label such as Rb1 counts that element's sites, in the structure's order.", "The formation energy is relative to bcc Rb, double hcp Pr, double hcp Nd and trigonal Te.", "Our list of phases has no other structure of this formula, so none was compared.", "Pr and Nd are calculated as trivalent, with their 4f electrons held in the core, so those moments and levels are left out. Their PAW files are pslibrary's, regenerated with an added f projector that was set by agreement with VASP.", "Holding 4f in the core leaves false steps in formation energy from one lanthanide to the next. The energy above the hull mostly cancels these steps. A frozen 4f shell overstates the lanthanides' contraction. In our r²SCAN tests against measured cells, insulators' volumes were typically 2% too large with Pr or Nd and 1 to 2% too small with Dy to Tm, against 0.5% too large with Y, La or Lu.", "The gap in r²SCAN+rVV10 is typically 20 to 30% too narrow, by our tests.", "With spin–orbit coupling a gap in r²SCAN+rVV10 is usually too narrow, so it needn't be nearer the real one than the gap without.", "Its values with spin–orbit coupling are our DFT code's without it, plus the changes that VASP finds in r²SCAN, since our DFT code can't add it with our PAW files that hold 4f electrons in the core."], "structure": {"cell": {"a": 8, "b": 13.857, "c": 8.862, "beta": 107.51}, "sites": [["Rb", "2a", 0, 0, 0], ["Rb", "4g", 0, 0.3339, 0], ["Pr", "2d", 0, 0.5, 0.5], ["Nd", "4h", 0, 0.1667, 0.5], ["Te", "4i", 0.2344, 0, 0.7086], ["Te", "8j", 0.2372, 0.3324, 0.7088]], "relaxed_in": "r²SCAN+rVV10", "before_relaxation": {"source": "a calculated one from the Alexandria database", "space_group": "C2/m", "cell": {"a": 8.073, "b": 13.981, "c": 8.989, "beta": 107.43}, "sites": [["Rb", "2a", 0, 0, 0], ["Rb", "4g", 0, 0.3336, 0], ["Pr", "2d", 0, 0.5, 0.5], ["Nd", "4h", 0, 0.1667, 0.5], ["Te", "4i", 0.2336, 0, 0.7055], ["Te", "8j", 0.236, 0.3325, 0.7055]]}}, "values": {"formation_energy_eV_per_atom": -1.672, "energy_above_hull_meV_per_atom": 0, "band_gap_eV": 1.54, "gap_is_direct": false, "least_direct_gap_eV": 2.05, "density_g_per_cm3": 5.14, "volume_Å3_per_atom": 39.04, "magnetic_order_without_4f_moments": "none", "formation_energy_with_spin_orbit_eV_per_atom": -1.659, "band_gap_with_spin_orbit_eV": 1.25, "least_direct_gap_with_spin_orbit_eV": 1.93, "dimensions_of_bonding": 3, "is_polar": false, "nearest_neighbours_Å": {"Nd–Te": 3.19, "Pr–Te": 3.21, "Rb–Te": 3.62}, "neighbours": {"Rb1": "6 Te (2 at 3.62 and 4 at 3.63 Å) [RbTe₆ octahedron, angles 79 to 101°]", "Rb2": "6 Te (2 at 3.62 and 4 at 3.63 Å) [RbTe₆ octahedron, angles 79 to 101°]", "Pr": "6 Te at 3.21 Å [PrTe₆ octahedron]", "Nd": "6 Te at 3.19 Å [NdTe₆ octahedron]", "Te1": "2 Nd at 3.19 Å, 1 Pr at 3.21 Å and 3 Rb (1 at 3.62 and 2 at 3.63 Å)", "Te2": "2 Nd at 3.19 Å, 1 Pr at 3.21 Å and 3 Rb (1 at 3.62 and 2 at 3.63 Å)"}, "lowest_mixture_of_other_formulas": [{"formula": "RbNdTe2", "space_group": "R-3m", "share_of_atoms": 0.667, "formation_energy_eV_per_atom": -1.672, "structure_is_from": "the Materials Project"}, {"formula": "RbPrTe2", "space_group": "R-3m", "share_of_atoms": 0.333, "formation_energy_eV_per_atom": -1.672, "structure_is_by_analogy": true}], "energy_above_that_mixture_meV_per_atom": 0}, "notes_on_the_results": {"notes": ["Through its 6 Te, Pr shares edges with 6 Nd. Through its 6 Te, Nd shares edges with 3 Pr and 3 Nd. That count leaves out Rb.", "No moments survive from a start with parallel spins.", "The band gap is indirect, from Γ to the zone-boundary point k = (0, 1, 0). The least direct gap lies at a point near k = (0, 0.86, 0). Here k is in the reciprocal axes of the conventional cell.", "In VASP's r²SCAN, the gap with spin–orbit coupling is 1.29 eV, against 1.58 eV without it. Its band edges weren't searched for again with spin–orbit coupling, so its gap with that may be too wide."], "on_the_method": {"known_error": "On compounds with a large volume per atom in our tests, it missed measured formation enthalpies by 0.06 eV per atom and volumes by 1.7% on average. Its competing phases and elements may have used any of our builds. Put on one zero, their energies agreed within 0.13 meV per atom in nine of ten, but about one magnetic run in fifty ended in another state."}}, "run_times": {"relaxation_and_ground_state": ["The learned potential PET-OMat, first guess at the structure, which DFT may not use (12 atoms): 9 s on 4 vCPUs (AMD EPYC).", "Our DFT code, r²SCAN+rVV10 single point (12 atoms, 3×3×3 k-mesh, spin-polarised): 42 s on 4 vCPUs (Intel Xeon).", "Our DFT code, r²SCAN+rVV10 relaxation, 2 runs (12 atoms): 14 s (3×3×3 k-mesh, 6 steps) and 18 s (100 k-points, 2 steps) on 16 vCPUs (Intel Xeon).", "Our DFT code, r²SCAN+rVV10 single point with band energies, 3 runs (12 atoms, 3×3×3 k-mesh): from 7 s (bands at 52 k-points) to 23 s (bands at 56 k-points) on 16 vCPUs, summing to 46 s.", "Our DFT code, r²SCAN+rVV10 single point with band energies (12 atoms, 3×3×3 k-mesh, bands at 15 k-points): 25 s on 4 vCPUs (Intel Xeon)."]}}